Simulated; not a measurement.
{"formula": "ZrVAs", "space_group": "P2_1/m", "property": "plasma frequency and Fermi velocity", "method": {"name": "r²SCAN", "program": "The DFT code and BoltzTraP2 26.3.1", "known_error": "In our tests on 28 metals, its plasma frequencies missed the measured ones by 13% in the median and were mostly too high, most of all in the magnets Fe and FeSn, at 1.7 and 2.6 times the measured."}, "notes": ["BoltzTraP2 interpolated the bands from 1386 irreducible k-points. The sums over the Fermi surface are at 300 K, without spin–orbit coupling. The plasma frequency is Drude's, unscreened. All electrons are taken to have one mean free path λ, which isn't calculated. Correlations that make electrons heavier are left out.", "These are the figures of the magnetic order that is given, and can change much with that order."], "caution": "Some of these results are doubtful; see the notes after them.", "structure": {"cell": {"a": 6.955, "b": 3.596, "c": 12.033, "beta": 89.8}, "sites": [["Zr", "2e", 0.0409, 0.25, 0.3826], ["Zr", "2e", 0.1473, 0.25, 0.0873], ["Zr", "2e", 0.5408, 0.25, 0.2803], ["V", "2e", 0.1291, 0.25, 0.7966], ["V", "2e", 0.5069, 0.25, 0.9176], ["V", "2e", 0.6264, 0.25, 0.5409], ["As", "2e", 0.2559, 0.25, 0.5902], ["As", "2e", 0.7471, 0.25, 0.078], ["As", "2e", 0.7567, 0.25, 0.7491]], "relaxed_in": "r²SCAN", "starting_structure": "a calculated one from the Alexandria database"}, "values": {"plasma_frequency_eV": 1.22, "rms_fermi_velocity_1e5_m_per_s": 2.12, "resistivity_times_mean_free_path_1e-16_ohm_m2": 73.6, "lowest_plasma_frequency_eV": 1.09, "highest_plasma_frequency_eV": 1.32, "resistivity_times_mean_free_path_along_best_axis_1e-16_ohm_m2": 60.1, "resistivity_times_mean_free_path_along_worst_axis_1e-16_ohm_m2": 90.2}, "ground_state": {"method": "r²SCAN", "program": "dft", "energy_above_hull_meV_per_atom": 26, "magnetic_order": "antiferromagnetic"}, "notes_on_the_results": {"notes": ["The plasma frequency is 1.32 eV at 6° from [10−1], 1.24 along b and 1.09 at 24° from a, with a root mean square of 1.22. On their own k-mesh, these sums have 0.21 states per eV and atom at the Fermi level.", "The resistivity times λ is 60.1 × 10⁻¹⁶ Ω m² at 2° from [10−1], 76.7 along b and 90.2 at 28° from a, with a harmonic mean of 73.6.", "In this method it has few carriers, whose number rests on a slight overlap of the bands, so these figures are only rough.", "The remaining notes are on the crystal's structure and ground state.", "The crystal lies 26 meV per atom above another structure of this formula, one from our own calculations in space group I4/mmm.", "Only some starts reach its moments, and DFT often gives such a metal moments that the real one lacks, so this one's may not be real."]}, "run_times": {"this_property": ["r²SCAN single point with band energies, 9 runs (18 atoms, 280 k-points, spin-polarised): from 1.9 min (bands at 72 k-points) to 11 min (bands at 462 k-points) on 16 vCPUs (Intel Xeon), summing to 49 min.", "BoltzTraP2, band interpolation and Boltzmann transport, 4 runs (18 atoms, 16 bands): from 7 s (72 irreducible k-points) to 19 s (1,386 irreducible k-points) on 4 vCPUs (AMD EPYC), summing to 42 s.", "Together these used 13 vCPU-hours."]}}